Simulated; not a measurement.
{"formula": "YAgMgTe3", "space_group": "P2_1/m", "property": "relaxed structure and formation energy", "method": {"name": "r²SCAN+rVV10", "program": "dft"}, "notes": ["A learned potential took the relaxation's first steps, and DFT finished it. No distortion of lower symmetry was looked for, except any that an order of spins or orbitals brings, so the crystal may be unstable against one.", "The values with spin–orbit coupling rest on a further run, with no atom moved. All the others leave it out.", "The hull is built from a list of measured and predicted phases of these elements, in the same method. Most of those were relaxed by a learned potential and then loosely by DFT, which in a few left the potential's cell as it was.", "In our tests the cohesive energies of 22 transition metals missed by 0.4 eV per atom on average, and a compound carries its elements' errors in proportion.", "A label such as Te1 counts that element's sites, in the structure's order.", "Our list of phases has no other structure of this formula, so none was compared.", "r²SCAN+rVV10 puts Cu's and Ag's filled d levels too high, so such a compound's gap is typically 0.6 to 1.1 eV too narrow, and can close.", "With spin–orbit coupling a gap in r²SCAN+rVV10 is usually too narrow, so it needn't be nearer the real one than the gap without."], "values": {"formation_energy_eV_per_atom": -1.018, "energy_above_hull_meV_per_atom": 47, "cohesive_energy_eV_per_atom": 3.83, "band_gap_eV": 0.75, "gap_is_direct": false, "least_direct_gap_eV": 0.83, "density_g_per_cm3": 6.16, "volume_Å3_per_atom": 27.13, "magnetic_order": "none", "formation_energy_with_spin_orbit_eV_per_atom": -1.01, "band_gap_with_spin_orbit_eV": 0.58, "least_direct_gap_with_spin_orbit_eV": 0.72, "dimensions_of_bonding": 3, "is_polar": false, "nearest_neighbours_Å": {"Ag–Ag": 2.77, "Ag–Te": 2.78, "Mg–Te": 2.9, "Y–Te": 3.11}, "neighbours": {"Ag": "2 Ag at 2.77 Å, 4 Te (1 at 2.78, 2 at 2.84 and 1 at 2.99 Å), 1 Y at 3.48 Å and 2 Mg at 3.49 Å", "Y": "7 Te at 3.11 to 3.47 Å and 1 Ag at 3.48 Å", "Mg": "6 Te (1 at 2.90, 2 at 2.94 and 3 at 3.03 Å) and 2 Ag at 3.49 Å [MgTe₆ octahedron, angles 83 to 100°]", "Te1": "1 Ag at 2.78 Å, 2 Mg at 3.03 Å and 3 Y (2 at 3.14 and 1 at 3.47 Å)", "Te2": "3 Mg (1 at 2.90 and 2 at 2.94 Å) and 2 Y at 3.11 Å", "Te3": "3 Ag (2 at 2.84 and 1 at 2.99 Å), 1 Mg at 3.03 Å and 2 Y at 3.20 Å"}, "lowest_mixture_of_other_formulas": [{"formula": "Y2Te3", "space_group": "Fddd", "share_of_atoms": 0.417, "formation_energy_eV_per_atom": -1.685, "structure_is_from": "the Materials Project"}, {"formula": "MgTe", "space_group": "P6_3mc", "share_of_atoms": 0.333, "formation_energy_eV_per_atom": -1.029, "structure_is_from": "the Materials Project"}, {"formula": "Ag2Te", "space_group": "P2_1/c", "share_of_atoms": 0.25, "formation_energy_eV_per_atom": -0.081, "structure_is_from": "the Materials Project"}], "energy_above_that_mixture_meV_per_atom": 47}, "structure": {"cell": {"a": 8.394, "b": 4.189, "c": 9.517, "beta": 103.34}, "sites": [["Ag", "2e", 0.0858, 0.25, 0.0785], ["Y", "2e", 0.1922, 0.25, 0.7458], ["Mg", "2e", 0.667, 0.25, 0.6679], ["Te", "2e", 0.0859, 0.25, 0.3707], ["Te", "2e", 0.5834, 0.25, 0.3547], ["Te", "2e", 0.7197, 0.25, 0.9936]], "relaxed_in": "r²SCAN+rVV10", "before_relaxation": {"source": "a calculated one from the Alexandria database", "space_group": "P2_1/m", "cell": {"a": 8.469, "b": 4.212, "c": 9.593, "beta": 103.07}, "sites": [["Ag", "2e", 0.087, 0.25, 0.0823], ["Y", "2e", 0.1894, 0.25, 0.7459], ["Mg", "2e", 0.6663, 0.25, 0.6686], ["Te", "2e", 0.0854, 0.25, 0.3739], ["Te", "2e", 0.5859, 0.25, 0.3563], ["Te", "2e", 0.7201, 0.25, 0.9951]]}}, "notes_on_the_results": {"notes": ["Through its 4 Te, Ag shares edges with 2 Ag, 3 Y and 2 Mg, and corners with 2 Ag (Ag–Te–Ag 95°), 3 Y and 1 Mg. Through its 7 Te, Y shares faces with 2 Y, edges with 3 Ag, 2 Y and 4 Mg, and corners with 3 Ag and 6 Mg. Through its 6 Te, Mg shares edges with 2 Ag, 4 Y and 4 Mg, and corners with 1 Ag and 6 Y.", "The formation energy is relative to fcc Ag, hcp Y (ferromagnetic in r²SCAN+rVV10, unlike the real metal; the moments lower that metal by about 40 meV per Y atom), hcp Mg and trigonal Te.", "No moments survive from a start with parallel spins.", "The band gap is indirect, from Γ to the zone-boundary point k = (0, 0, 0.5). The least direct gap lies at a point near k = (0, 0, 0.24). Here k is in the reciprocal axes of the conventional cell."], "on_the_method": {"known_error": "On compounds with a large volume per atom in our tests, it missed measured formation enthalpies by 0.06 eV per atom and volumes by 1.7% on average. Its competing phases and elements may have used any of our builds. Put on one zero, their energies agreed within 0.13 meV per atom in nine of ten, but about one magnetic run in fifty ended in another state."}}, "run_times": {"relaxation_and_ground_state": ["The learned potential PET-MAD, first guess at the structure, which DFT may not use (12 atoms): 14 s on 4 vCPUs (AMD EPYC).", "r²SCAN+rVV10 single point, 2 runs (12 atoms): 12 s (36 k-points) and 23 s (30 k-points, spin-polarised) on 4 vCPUs (AMD EPYC).", "r²SCAN+rVV10 single point, 2 runs (12 atoms): 9 s (120 k-points) and 10 s (144 k-points) on 16 vCPUs (AMD EPYC).", "r²SCAN+rVV10 relaxation (12 atoms, 60 k-points, 7 steps): 14 s on 16 vCPUs (AMD EPYC).", "r²SCAN+rVV10 single point with band energies, 3 runs (12 atoms, 72 k-points): from 9 s (bands at 21 k-points) to 15 s (bands at 141 k-points) on 16 vCPUs (AMD EPYC), summing to 34 s.", "r²SCAN+rVV10+SOC single point with band energies, 2 runs (12 atoms, 36 k-points): 16 s (bands at 15 k-points) and 18 s (with a search for the band edges over many further k-points) on 16 vCPUs (AMD EPYC).", "Together these used 30 vCPU-minutes."]}}